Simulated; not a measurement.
{"formula": "MnFeSb", "space_group": "Pnma", "property": "magnetic ground state among collinear orders", "method": {"name": "r²SCAN", "program": "dft", "known_error": "On metals of V to Ni other than oxides and halides in our tests, it told rightly whether a magnet has a net moment or is an antiferromagnet in 82 of 96, made strong magnets' net moments 14% too large on average, and gave moments to 13 of 22 that have no magnetic order. Its competing phases and elements may have used any of our builds. Put on one zero, their energies agreed within 0.13 meV per atom in nine of ten, but about one magnetic run in fifty ended in another state."}, "notes": ["The moments are spins alone, and a site's is that within a sphere whose radius is about 0.4 of its atom's shortest bond.", "The values with spin–orbit coupling rest on a further run, with no atom moved and the spins started along c. All the others leave it out.", "The polarisation is averaged over about 0.1 eV.", "Moments that are too large can reverse the polarisation's sign, as they do in iron.", "r²SCAN puts the magnetic metals Cr, Fe and Co too low in energy beside many of their compounds, so one that has been made can seem unstable, most of all where that element is among its competing phases.", "In our tests r²SCAN made most magnetic metals' net moments too large, a few by over half. A weak moment can be several times too large, and even a large one may not be real.", "r²SCAN's large moments on Mn made several metals' volumes over 5% too large in our tests."], "caution": "Some of these results are doubtful; see the notes after them.", "structure": {"cell": {"a": 8.297, "b": 3.904, "c": 6.585}, "sites": [["Mn", "4c", 0.1057, 0.25, 0.1873], ["Fe", "4c", 0.4094, 0.25, 0.0026], ["Sb", "4c", 0.1475, 0.25, 0.7719]], "relaxed_in": "r²SCAN", "starting_structure": "a calculated one from the Alexandria database"}, "values": {"magnetic_order": "ferrimagnetic", "kind_of_order_is_decided_in_this_method": true, "net_moment_μB_per_formula_unit": 4.01, "magnetisation_T": 0.88, "site_moments_μB": {"Mn": [3.99, 3.89], "Fe": [2.54, -2.57], "Sb": -0.06}, "spin_polarisation_at_fermi_level_percent": 27, "with_spin_orbit": {"sizes_of_spin_moments_μB": {"Mn": {"from": 3.89, "to": 3.99}, "Fe": 2.56}, "net_spin_moment_μB_per_formula_unit": 4.01}, "without_it_on_the_same_k_points": {"sizes_of_spin_moments_μB": {"Mn": {"from": 3.89, "to": 3.99}, "Fe": 2.56}, "net_spin_moment_μB_per_formula_unit": 4.01}, "list_of_orders": [{"order": "the ground state's order (spins opposed in none of the Fe–Fe pairs at 2.42 Å, half of the Fe–Mn pairs at 2.58 Å and half at 2.79 Å)", "energy_meV_per_magnetic_atom": -33}, {"order": "Fe opposed to Mn (spins opposed in none of the Fe–Fe pairs at 2.42 Å, all of the Fe–Mn pairs at 2.58 Å and all at 2.79 Å)", "energy_meV_per_magnetic_atom": -6.7}, {"order": "spins opposed in none of the Fe–Fe pairs at 2.42 Å, 1/4 of the Fe–Mn pairs at 2.58 Å and 3/4 at 2.79 Å", "energy_meV_per_magnetic_atom": -5.2}, {"order": "parallel spins", "energy_meV_per_magnetic_atom": 0}, {"order": "spins opposed in all of the Fe–Fe pairs at 2.42 Å, none of the Fe–Mn pairs at 2.58 Å and none at 2.79 Å", "energy_meV_per_magnetic_atom": 107}]}, "ground_state": {"method": "r²SCAN", "program": "dft", "energy_above_hull_meV_per_atom": 119}, "notes_on_the_results": {"notes": ["By their coarse meshes of k-points, the list's energies can be several meV off.", "Spins are parallel out to 2.46 Å, and opposed in half of the Fe–Mn pairs at 2.61 Å and in half at 2.80 Å.", "This is the lowest state found from 54 collinear starts. The list's distances and energies, per Mn or Fe atom, are from rougher runs with fewer k-points, on the structure relaxed from parallel spins. With the two compared states relaxed and with the full k-points, this state lies 41 meV per Mn or Fe atom below parallel spins. The list leaves out further states, from −5.0 up.", "By our own fit to the orders' energies, the couplings compete. So a non-collinear order, which this search leaves out, may be lower.", "In its magnetic order, a distortion shifts atoms by up to 0.03 Å, which is averaged out in the structure that is given."]}}